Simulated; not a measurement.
{"what": "Modifying a surface, as before an etch: O replaced by 2 Cl, on a rearranged form of bare β-Ga₂O₃(010)", "coverage": "7 exchanges in the cell, which is 5.1 per nm², or 7/2 for each (1×1) cell of the unreconstructed face", "series": "The coverage changes, through 1, 4, 7 and 10 in the cell.", "method": "Plane-wave PAW DFT in our DFT code, with a smooth cutoff centred on 570 eV, a Γ-centred 2×2 mesh, a dipole correction, and Gaussian smearing of 0.02 eV, extrapolated to zero. Slabs and gases were relaxed in r²SCAN+rVV10. RPBE, rev-vdW-DF2 and HSE06 are single points on the r²SCAN+rVV10 structures and lattice, and of those only rev-vdW-DF2 has dispersion. The cell keeps the untreated lattice, so a modified layer can be strained. Energies have no zero-point, thermal or spin–orbit terms, and none is a barrier. Each slab's energy had a search for lower electronic states, spin-polarised ones included (a lighter one in HSE06). Each gas is the lowest of a few shapes, in each functional's own lowest spin, which needn't be the measured ground state.", "starting_surface": "Ga₄₈O₇₂, over 137.4 Å². The slab was cut from the bulk crystal, with 6 planes, of which the lowest 2 are held. Its back is bare and relaxed. All that, and any count in its name, describes the surface as it was first made. A further search with nothing added, on learned potentials and then in DFT, found a rearranged form, which is the start here. Its energy against the first, in eV a cell, is -1.19 in r²SCAN+rVV10, -2.11 in RPBE and -1.30 in rev-vdW-DF2. Back bonds broken: 10 Ga–O. New ones: 14 Ga–O. Atoms other than H, N, O, S and halogens that lie over 1.2 Å from the first places that they best match: 4 Ga (up to 4.7 Å). Its top, from which heights count, lies 1.4 Å above the first form's. A real surface needn't have this form.", "search": "Basin hopping with short anneals, on the learned potentials PET-MAD-XS and PET-MAD-S (1.6), which have no spin, tried 13,110 structures, with the added atoms on the surface, in its bonds and beneath it. From the lowest, 400 more were tried on another learned potential. The lowest from a search that began on the surface as it was first made was a start and a candidate too. The lowest structures at a neighbouring coverage (after a further search) and with other added elements were also tried here, first on a learned potential. The surface's own atoms could move, but none was added or lost beyond the exchange, which fixes only the net composition. A structure didn't count if a molecule had come off, if two like added atoms had bonded, if one lay among the held atoms, or if it stood over 6 Å above the starting top. DFT calculated 20 of them and relaxed 10, with PET-MAD-S choosing the optimiser's steps. The lowest in this cell needn't be the real surface's form, nor one that it can reach.", "known_errors": "This surface's values haven't been checked against measurements. On elemental metals, r²SCAN+rVV10 overbound 14 measured adatoms by a mean 12% of their bonds (0.41 eV), and RPBE erred by 5%. Against nine measured enthalpies of reactions among main-group gases, the bare electronic energies were off by a mean 2% (0.16 eV) in r²SCAN+rVV10, 8% in RPBE, 5% in rev-vdW-DF2 and 2% in HSE06. Against four of tungsten's fluorides, which also lack spin–orbit coupling, r²SCAN+rVV10 overbound by a mean 7% (0.9 eV). Removal energies haven't been checked against measurements, and aren't etch rates. They can jump by several eV between coverages, with how well the hole heals. Of about 1,600 whose remaining atoms another calculation also reached, a fifth were over 10% lower with the rest in its lowest known form. RPBE's removal energies can be far below the others'. In one test each on Si, TiN and HfO₂, relaxing the slabs in RPBE at its own volume raised them by 1, 5 and 19% (up to 0.65 eV), which closed under a fifth of that difference. A second search, twice as hard and from another seed, ended over 0.05 eV a cell above or below the first in 3 of 78 plain overlayers, and in 33 of 76 rebuilt layers. Those 33 differed by a median 3% of the mean reaction energy (0.04 eV), and four by over 10%. On the same structures and one k-point, VASP differed from our DFT code by a mean 0.7% in both 173 reaction energies (0.01 eV) and 100 removal energies (0.03 eV). Lower structures can still have been missed. A rebuilt layer's shift of levels depends on the structure that its search ended in, which all the methods share. In 76 such layers a second search moved it by a mean 22% (0.24 eV) in r²SCAN+rVV10, and by up to 2 eV, with a change of sign. It moved 78 plain overlayers' shifts by a mean 4%, and seven of those by 0.05 to 0.5 eV.", "lowest_structure_in_r²SCAN+rVV10": "Back bonds broken in the cell, besides those of the atoms that were exchanged: 4. Added atoms that lie beneath a neighbour: 0. Atoms other than H, N, O, S and halogens that lie over 1.2 Å from the starting places that they best match: 3 Ga (up to 4.7 Å). New bonds among the surface's own atoms: 3 Ga–O.", "reaction_energies_eV (negative is downhill)": [{"reaction": "O(surface) + 2 HCl(g) → 2 Cl(surface) + H₂O(g)", "mean_from_the_starting_surface": {"r²SCAN+rVV10": -1.96, "RPBE": -1.13, "rev-vdW-DF2": -1.73, "HSE06": -1.65}, "methods_on_its_sign": "they agree", "mean_from_4_to_7_in_the_cell": {"r²SCAN+rVV10": -1.36, "RPBE": -0.61, "rev-vdW-DF2": -1.25, "HSE06": -1.03}}, {"reaction": "O(surface) + Cl₂(g) → 2 Cl(surface) + 1/2 O₂(g)", "mean_from_the_starting_surface": {"r²SCAN+rVV10": -1.4, "RPBE": -0.58, "rev-vdW-DF2": -1.03, "HSE06": -0.99}, "methods_on_its_sign": "they agree"}], "taking_off_an_atom": {"about": "The energy to take one atom of the surface into the gas, alone or with ligands from within 5 Å. PET-MAD-S ranked up to 12 unlike atoms that have enough within that reach, mostly with only their own and the nearest others, and DFT relaxed what the easiest of those left behind. That had no further search, so each value is an upper bound on its reaction's energy in this cell. A lone atom was taken from a modified site. Bonds and moves are net changes, since a like atom can drop into the hole. Only these products were tried.", "from_this_surface": [{"leaves_as": "GaCl₃(g)", "its_unpaired_electrons_in_r²SCAN+rVV10": 0, "energy_eV": {"r²SCAN+rVV10": 2.29, "RPBE": 0.2, "rev-vdW-DF2": 1.88, "HSE06": 1.19}, "methods_on_the_sign": "they agree", "bonds_cut": {"Ga–O": 1, "Ga–Cl": 3}, "net_bonds_gained_by_the_rest": {"Ga–Cl": 1}, "its_ligands": "It had 3 of its 3 ligands, but by the net change it left 1 of those behind, and took 1 from other atoms.", "atoms_tried": 12, "largest_move_of_the_rest_Å": 1.15}]}, "the_modified_layer": {"about": "All in r²SCAN+rVV10, as means over each group. For the surface's own atoms, two numbers are the values before and after the modification. Bonds are judged by distance. A back bond joins two of the starting surface's atoms, other than H and terminal groups, and counts as broken once it's 25% longer or another atom has gone into it. ICOHP (more negative for a stronger covalent bond, and not a bond energy) and the bond order ICOBI come from our DFT code's own, still provisional projection, and compare only between bonds of the same elements. Bader's charges are left out where their basins are in doubt. Löwdin's depend on the projection, and show only trends.", "added_atoms": [{"atoms": "8 Cl, bonded to 1 Ga", "height_over_those_Å": 1.56, "Bader_charge_e": -0.58, "Löwdin_charge_e": -0.21, "Cl–Ga": {"length_Å": 2.148, "range_Å": [2.1, 2.26], "ICOHP_eV": -7.08, "ICOBI": 0.9}}, {"atoms": "6 Cl, bonded to 2 Ga", "height_over_those_Å": 1.25, "Bader_charge_e": -0.58, "Löwdin_charge_e": -0.08, "Cl–Ga": {"length_Å": 2.33, "range_Å": [2.23, 2.45], "ICOHP_eV": -4.54, "ICOBI": 0.55}}], "lowest_and_highest_added_atom_over_the_starting_top_Å": [-2.66, 1.8], "mean_distance_to_the_nearest_like_added_atom_Å": {"Cl": 3.28}, "the_surface's_atoms": [{"atoms": "9 Ga, bonded to 1 Cl of the added atoms", "rise_Å": 0.01, "Bader_charge_e": [1.96, 1.93], "change_of_Löwdin_charge_e": -0.13, "back_bonds_an_atom": {"before": 4.6, "kept": 3.6, "broken": 0.1, "lost_in_the_exchange": 0.9, "new": {"O": 0.1}}, "kept_back_bonds": {"to": "O", "length_Å": [1.939, 1.898], "ICOHP_eV": [-4.98, -5.33], "ICOBI": [0.519, 0.539]}}, {"atoms": "4 Ga, bonded to 2 Cl of the added atoms", "rise_Å": 0.54, "Bader_charge_e": [1.94, 1.83], "change_of_Löwdin_charge_e": -0.25, "back_bonds_an_atom": {"before": 4.8, "kept": 2.2, "broken": 0.5, "lost_in_the_exchange": 2.0, "new": {"O": 0.2}}, "kept_back_bonds": {"to": "O", "length_Å": [1.952, 1.953], "ICOHP_eV": [-4.56, -4.76], "ICOBI": [0.474, 0.499]}}, {"atoms": "1 Ga, bonded to 3 Cl of the added atoms", "rise_Å": 0.5, "Bader_charge_e": [1.88, 1.75], "change_of_Löwdin_charge_e": -0.38, "back_bonds_an_atom": {"before": 4.0, "kept": 1.0, "broken": 1.0, "lost_in_the_exchange": 2.0}, "kept_back_bonds": {"to": "O", "length_Å": [1.829, 1.866], "ICOHP_eV": [-6.73, -5.39], "ICOBI": [0.783, 0.6]}}], "broken_back_bonds_in_the_cell": 4}, "levels_eV": {"about": "The edges are the highest filled and lowest empty levels on the mesh, from the vacuum over the top face. The whole slab's are often states of its untreated back, so the upper half's take only levels with a third or more of their weight above about the starting slab's middle, and can jump by 1 eV or more as a level crosses that share. They are a thin slab's, which may be surface states, and aren't the bulk's ionisation energy or electron affinity.", "edges": {"r²SCAN+rVV10": {"before": {"whole_slab": [-7.34, -5.38], "upper_half": [-7.34, -4.66]}, "after": {"whole_slab": [-7.71, -5.53], "upper_half": [-8.14, -4.4]}}, "HSE06": {"before": {"whole_slab": [-8.12, -5.04], "upper_half": [-8.12, -4.31]}, "after": {"whole_slab": [-8.56, -5.21], "upper_half": [-8.78, -4.07]}}}, "rise_of_the_vacuum_level_over_the_held_atoms'_potential": {"r²SCAN+rVV10": 0.22, "RPBE": 0.26, "rev-vdW-DF2": 0.15, "HSE06": 0.24}}, "other_structures": {"others_that_r²SCAN+rVV10_relaxed_to_within_0.01_to_0.2_eV_a_cell": 3, "some_with_other_sites_or_bonds (which needn't be the next lowest)": [{"r²SCAN+rVV10_energy_above_this_one_eV_a_cell": 0.44, "added_atoms": "8 Cl bonded to 2 Ga; 6 Cl bonded to 1 Ga. Broken bonds of the surface's own: 4. New ones: 4."}, {"r²SCAN+rVV10_energy_above_this_one_eV_a_cell": 0.75, "added_atoms": "8 Cl bonded to 2 Ga; 6 Cl bonded to 1 Ga. Broken bonds of the surface's own: 0."}]}, "structure": {"about": "Relaxed in r²SCAN+rVV10, in Cartesian Å, and without its 60 deepest atoms.", "cell": [[11.595, 0.0, 0.0], [-2.913, 11.854, 0.0], [0.0, 0.0, 27.0]], "added": ["Cl 11.06 2.15 12.96", "Cl 4.73 5.26 12.85", "Cl 7.14 7.74 12.31", "Cl -0.76 8.07 11.85", "Cl 8.06 4.11 11.81", "Cl 2.32 3.55 11.77", "Cl 2.08 0.00 11.68", "Cl 3.33 8.26 11.52", "Cl 6.31 11.48 11.41", "Cl -0.19 5.34 10.35", "Cl 5.50 2.20 10.17", "Cl 8.63 9.78 10.02", "Cl 4.21 11.46 8.71", "Cl 4.35 8.17 8.50"], "others": ["Ga 0.86 1.88 11.36", "Ga 4.12 6.32 11.07", "Ga 7.20 6.05 11.06", "O 5.66 5.84 10.02", "Ga -0.87 8.69 9.83", "Ga 9.81 0.89 9.80", "O -0.15 1.80 9.79", "O 2.92 5.64 9.77", "O 8.43 5.92 9.66", "O 0.34 10.03 9.57", "Ga 8.71 4.01 9.51", "Ga 2.93 3.71 9.49", "O 2.49 1.88 9.49", "O 8.52 2.14 9.48", "Ga 2.87 0.04 9.42", "Ga 6.92 2.02 8.42", "Ga 5.67 4.95 8.38", "Ga 2.61 6.78 8.36", "Ga -0.08 4.80 8.27", "O -1.37 7.85 8.24", "Ga 1.04 1.84 8.23", "Ga 8.59 7.00 8.21", "O 7.22 3.93 8.20", "O 7.10 11.80 8.17", "O -1.48 11.82 8.17", "O 1.47 3.81 8.15", "O 1.33 11.80 8.13", "O 1.25 7.96 8.13", "O 4.16 3.93 8.09", "O 9.90 3.99 8.07", "Ga 7.45 9.95 8.05", "Ga 1.43 9.89 8.03", "O 7.13 8.09 8.01", "O 5.77 5.92 6.79", "O 5.92 1.86 6.79", "O 0.01 5.86 6.77", "O 2.79 5.93 6.73", "O 8.57 5.96 6.68", "Ga -0.12 7.76 6.68", "O 0.02 1.94 6.67", "Ga 4.27 1.05 6.67", "Ga 10.02 1.03 6.64", "O 2.71 9.84 6.63", "Ga -1.44 10.85 6.63", "O 8.50 2.07 6.63", "Ga 4.31 10.72 6.60", "O 0.06 9.75 6.60", "O 5.92 9.81 6.59", "O 8.60 9.90 6.59", "O 2.74 2.07 6.57", "Ga 5.83 7.81 6.57", "Ga 2.95 4.01 6.57", "Ga 8.72 4.04 6.56"]}, "run_times": ["r²SCAN+rVV10 relaxation of the starting surface in our DFT code, with other functionals' single points, 2 runs (120 atoms): 892 to 924 s each on 16 vCPUs (AMD EPYC, Intel Xeon 6975P-C).", "r²SCAN+rVV10 relaxations of a gas in our DFT code, with other functionals' single points, 5 runs (2 to 4 atoms): 89 to 800 s each on 8 vCPUs (AMD EPYC).", "relaxations with the treatment undone, on the learned potential PET-MAD-S (1.6): 109 s on 16 vCPUs (AMD EPYC).", "HSE06 single points in our DFT code, from r²SCAN+rVV10's states, 2 runs (120 to 127 atoms): 2,570 to 3,788 s each on 32 vCPUs (AMD EPYC 9755, Intel Xeon).", "basin hopping on the learned potentials PET-MAD-XS and PET-MAD-S (1.6), 3 runs (127 atoms): 2,824 to 4,756 s each on 16 vCPUs (AMD EPYC).", "random changes to structures, with no calculation, 2 runs: 10 to 13 s each on 4 vCPUs (Intel Xeon).", "relaxations with a learned potential, and not DFT, 4 runs (127 atoms): 2 to 36 s each on one shared H100.", "r²SCAN+rVV10 relaxations of a coverage's candidates in our DFT code, with other functionals' single points (127 atoms): 4,883 s on 16 vCPUs (Intel Xeon).", "r²SCAN+rVV10 relaxations of the surfaces that products leave behind, in our DFT code, with other functionals' single points (123 atoms): 1,251 s on 16 vCPUs (Intel Xeon)."]}